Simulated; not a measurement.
{"formula": "SrGe4O9", "space_group": "P321", "property": "electronic permittivity and Born charges", "method": {"name": "HSE06 perturbation theory, with the ions held, on the structure from r²SCAN", "program": "dft", "known_error": "In our tests of HSE06 on 19 crystals without moments, the electronic permittivity was typically 2% from the measured one, and at worst 35% too low."}, "notes": ["The indices and the reflectance, at normal incidence, hold well below the gap and above the vibrations, and the polarisability is by Clausius and Mossotti's relation. A single permittivity is a mean over directions, and the single index and the reflectance follow from the mean electronic permittivity. The principal indices are listed lowest first, and the birefringence is their spread.", "Tensors have x along a and y in the plane of a and b, and a Born tensor is that of the atom at its site's listed position, with a row for each direction of the field. An element's sites are numbered in the structure's order.", "The structure's stability wasn't tested in HSE06.", "The remaining notes are on the crystal's structure and ground state.", "The gap in r²SCAN is typically 20 to 30% too narrow, by our tests."], "values": {"electronic_permittivity": 3.09, "refractive_index": 1.76, "principal_refractive_indices": [1.759, 1.76, 1.76], "birefringence": 0.001, "reflectance_below_the_gap": 0.076, "electronic_polarisability_Å3_per_formula_unit": 17.5, "electronic_permittivity_tensor": [[3.1, 0, 0], [0, 3.1, 0], [0, 0, 3.09]], "born_charges_e": [{"site": "Sr", "mean": 2.67, "tensor": [[2.98, 0, 0], [0, 2.73, 0.04], [0, 0.22, 2.3]]}, {"site": "Ge1", "mean": 4.02, "tensor": [[3.55, 0, 0], [0, 3.55, 0], [0, 0, 4.97]]}, {"site": "Ge2", "mean": 3.98, "tensor": [[3.53, -0.03, 0], [0.03, 3.53, 0], [0, 0, 4.89]]}, {"site": "Ge3", "mean": 3.45, "tensor": [[4.09, 0, 0], [0, 3.07, -0.43], [0, 0.25, 3.19]]}, {"site": "Ge4", "mean": 3.39, "tensor": [[3.96, 0.11, 0], [-0.11, 3.2, 0.12], [0.09, -0.29, 3.01]]}, {"site": "O1", "mean": -1.82, "tensor": [[-1.45, 0, 0], [0, -2.72, 0.44], [0, 0.38, -1.28]]}, {"site": "O2", "mean": -1.93, "tensor": [[-1.75, -0.18, -0.39], [-0.11, -1.94, -0.4], [-0.35, -0.31, -2.11]]}, {"site": "O3", "mean": -1.83, "tensor": [[-2.42, 0.63, -0.35], [0.64, -1.76, -0.08], [-0.16, -0.14, -1.3]]}, {"site": "O4", "mean": -1.92, "tensor": [[-1.98, -0.08, -0.57], [-0.07, -1.67, 0.08], [-0.48, 0.16, -2.11]]}, {"site": "O5", "mean": -1.86, "tensor": [[-1.64, 0.23, -0.37], [0.25, -1.9, 0.44], [-0.35, 0.34, -2.06]]}]}, "structure": {"cell": {"a": 11.377, "c": 4.77}, "sites": [["Sr", "3e", 0.3273, 0, 0], ["Ge", "1a", 0, 0, 0], ["Ge", "2d", "1/3", "2/3", 0.1075], ["Ge", "3f", 0.8204, 0, 0.5], ["Ge", "6g", 0.1499, 0.6591, 0.6007], ["O", "3f", 0.5112, 0, 0.5], ["O", "6g", 0.0608, 0.1545, 0.237], ["O", "6g", 0.1102, 0.7851, 0.7056], ["O", "6g", 0.1799, 0.5776, 0.8785], ["O", "6g", 0.2498, 0.5105, 0.3285]], "relaxed_in": "r²SCAN", "starting_structure": "a measured one from the Crystallography Open Database"}, "ground_state": {"method": "r²SCAN", "program": "dft", "energy_above_hull_meV_per_atom": 0, "magnetic_order": "none"}, "notes_on_the_results": {"notes": ["The field's k-mesh was a little too coarse. So the response is corrected by two thirds of the change that r²SCAN shows from that mesh to a converged one, since HSE06's electronic permittivity changed by about that share in our tests. Uncorrected, its mean is 3.08."]}, "run_times": {"this_property": ["HSE06 single point (42 atoms, 9 k-points): 67 s on 16 vCPUs (AMD EPYC).", "HSE06 DFPT permittivity and Born charges with their ground state (42 atoms, 9 k-points): 13 min on 16 vCPUs (AMD EPYC).", "r²SCAN DFPT permittivity and Born charges with their ground state, 2 runs (42 atoms): 31 s (9 k-points) and 2.0 min (20 k-points, 96-point k-mesh for the field's response in a reduced basis) on one H100 GPU.", "Together these used 3.9 vCPU-hours and 2.5 min of an H100."]}}